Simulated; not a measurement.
{"formula": "CaNb3O8", "space_group": "Cm", "property": "phonon spectrum", "method": {"name": "harmonic phonons by finite displacements in r²SCAN", "program": "The DFT code for the forces and phonopy 4.13 for the dynamical matrices, with our own scripts for the force constants, their interpolation and the sums", "known_error": "In our tests on crystals that r²SCAN makes magnetic metals, the highest optical frequency at Γ, without any longitudinal shift, was typically 4% from the measured one and at worst 19% (12 crystals), but it gave a stable ferromagnet (hcp Co) a large imaginary mode in two programs. Those tests had phonopy's usual interpolation, and not this one, which hasn't been tested against measurement. It's least sure for the softest sound waves, which it can make too stiff or too soft, and so for the displacements, above all in layers, chains or molecules."}, "notes": ["The force constants are from frozen waves at 6 distinct wavevectors, on a superlattice that is at least 7 Å across. The softest waves were calculated again with more k-points.", "The electrons are smeared by 0.15 eV, which weakens any anomaly that comes from the Fermi surface.", "On a superlattice under 10 Å across the displacements may be off by 5% or more, since it has few of the long waves on which they rest.", "The sums over the modes are given whether or not the crystal survives to each temperature, and leave out anharmonicity, thermal expansion, the electrons' part and the spins' part.", "The k-points can move a metal's low modes far: in our tests a denser mesh raised one by half in one metal, and made a large imaginary one real in another.", "The spectrum is that of this magnetic state, and weak moments that the real metal lacks could hide an instability.", "An instability that the Fermi surface causes between the calculated wavevectors could be missed, as could a weak one to a uniform strain.", "The Debye temperature is that of a Debye spectrum with the same mean frequency, and can lie far from the usual one, which rests on the sound waves.", "Wavevectors q are in the reciprocal axes of the conventional cell.", "The remaining notes are on the crystal's structure and ground state.", "Without a U, r²SCAN can turn an insulating oxide or halide with moments into a metal.", "r²SCAN can give a metal moments that are too large, or that the real one lacks, and can choose the wrong order."], "caution": "Some of these results are doubtful; see the notes after them.", "structure": {"cell": {"a": 13.183, "b": 3.917, "c": 6.931, "beta": 105.27}, "sites": [["Ca", "2a", 0, 0, 0], ["Nb", "2a", 0.0973, 0, 0.5838], ["Nb", "2a", 0.2967, 0, 0.0075], ["Nb", "2a", 0.3896, 0, 0.5821], ["O", "2a", 0.0719, 0, 0.3218], ["O", "2a", 0.1514, 0, 0.914], ["O", "2a", 0.2503, 0, 0.6389], ["O", "2a", 0.3388, 0, 0.2988], ["O", "2a", 0.4255, 0, 0.9027], ["O", "2a", 0.5555, 0, 0.6101], ["O", "2a", 0.8161, 0, 0.0097], ["O", "2a", 0.937, 0, 0.62]], "relaxed_in": "r²SCAN", "starting_structure": "a calculated one from the Alexandria database"}, "values": {"has_imaginary_modes": false, "highest_frequency_cm-1": 937, "optical_frequencies_at_gamma_cm-1": [84, 111, 122, 131, 137, 138, 181, 206, 229, 241, 249, 267, 268, 277, 288, 301, 331, 344, 356, 369, 409, 427, 442, 456, 474, 496, 519, 567, 600, 607, 632, 749, 916], "frequencies_at_zone_boundary_cm-1": {"q = (0, 0, 1/2)": [35, 36, 83, 91, 123, 127, 138, 139, 146, 176, 196, 232, 233, 256, 261, 274, 294, 297, 301, 329, 335, 374, 400, 406, 416, 439, 459, 475, 508, 526, 567, 592, 606, 631, 740, 936], "q = (1, 0, 0)": [53, 77, 78, 94, 124, 129, 141, 156, 183, 186, 202, 225, 229, 245, 254, 261, 271, 288, 288, 305, 310, 350, 382, 420, 437, 451, 459, 461, 494, 543, 566, 598, 608, 645, 768, 913], "q = (1, 0, 1/2)": [61, 67, 72, 99, 123, 131, 144, 172, 174, 186, 210, 232, 235, 249, 252, 253, 278, 290, 294, 309, 337, 362, 370, 421, 434, 445, 460, 463, 490, 554, 566, 600, 607, 624, 749, 937], "q = (1/2, 1/2, 0)": [84, 94, 102, 120, 131, 146, 162, 177, 202, 218, 232, 245, 266, 284, 300, 309, 317, 332, 335, 338, 347, 354, 364, 368, 389, 422, 446, 476, 491, 563, 569, 571, 635, 705, 830, 902], "q = (1/2, 1/2, 1/2)": [87, 100, 118, 127, 144, 149, 164, 178, 194, 219, 238, 257, 269, 278, 294, 301, 323, 326, 330, 338, 353, 358, 362, 375, 398, 418, 443, 470, 489, 562, 578, 592, 630, 689, 832, 916]}, "dispersion_cm-1": {"(ζ, 0, 0)": {"ζ = 0": [0, 0, 0, 84, 111, 122, 131, 137, 138, 181, 206, 229, 241, 249, 267, 268, 277, 288, 301, 331, 344, 356, 369, 409, 427, 442, 456, 474, 496, 519, 567, 600, 607, 632, 749, 916], "ζ = 1/2*": [34, 43, 82, 94, 113, 127, 131, 140, 153, 182, 206, 229, 235, 249, 264, 269, 279, 288, 289, 311, 325, 357, 376, 418, 439, 441, 457, 464, 493, 532, 567, 599, 607, 637, 758, 915], "ζ = 1": [53, 77, 78, 94, 124, 129, 141, 156, 183, 186, 202, 225, 229, 245, 254, 261, 271, 288, 288, 305, 310, 350, 382, 420, 437, 451, 459, 461, 494, 543, 566, 598, 608, 645, 768, 913]}, "(0, ζ, 0)": {"ζ = 0": [0, 0, 0, 84, 111, 122, 131, 137, 138, 181, 206, 229, 241, 249, 267, 268, 277, 288, 301, 331, 344, 356, 369, 409, 427, 442, 456, 474, 496, 519, 567, 600, 607, 632, 749, 916], "ζ = 1/2*": [83, 93, 105, 122, 138, 147, 160, 176, 191, 220, 229, 249, 281, 286, 299, 301, 322, 327, 330, 339, 343, 354, 361, 375, 390, 425, 451, 476, 492, 557, 565, 571, 636, 704, 830, 902], "ζ = 1": [53, 77, 78, 94, 124, 129, 141, 156, 183, 186, 202, 225, 229, 245, 254, 261, 271, 288, 288, 305, 310, 350, 382, 420, 437, 451, 459, 461, 494, 543, 566, 598, 608, 645, 768, 913]}, "(0, 0, ζ)": {"ζ = 0": [0, 0, 0, 84, 111, 122, 131, 137, 138, 181, 206, 229, 241, 249, 267, 268, 277, 288, 301, 331, 344, 356, 369, 409, 427, 442, 456, 474, 496, 519, 567, 600, 607, 632, 749, 916], "ζ = 1/4*": [23, 26, 73, 84, 108, 129, 129, 138, 148, 178, 200, 231, 238, 258, 261, 274, 287, 293, 300, 330, 336, 365, 380, 409, 425, 440, 458, 474, 502, 521, 567, 596, 606, 632, 744, 926], "ζ = 1/2": [35, 36, 83, 91, 123, 127, 138, 139, 146, 176, 196, 232, 233, 256, 261, 274, 294, 297, 301, 329, 335, 374, 400, 406, 416, 439, 459, 475, 508, 526, 567, 592, 606, 631, 740, 936]}}, "density_of_states": {"bin_width_cm-1": 50, "percent_of_modes": [1, 6, 10, 9, 9, 12, 12, 9, 5, 8, 2, 6, 4, 2, 1, 2, 1, 0, 3]}, "mean_frequency_cm-1": 349, "mean_frequency_by_element_cm-1": {"Ca": 259, "Nb": 241, "O": 401}, "debye_temperature_of_the_mean_frequency_K": 670, "widest_gap_cm-1": 70, "branch_groups": [{"branches": 29, "range_cm-1": [0, 509], "kinetic_energy_percent": {"O": 60, "Nb": 30, "Ca": 10}}, {"branches": 3, "range_cm-1": [518, 600], "kinetic_energy_percent": {"O": 95}}, {"branches": 2, "range_cm-1": [606, 706], "kinetic_energy_percent": {"O": 94}}, {"branches": 1, "range_cm-1": [740, 832], "kinetic_energy_percent": {"O": 95}}, {"branches": 1, "range_cm-1": [902, 937], "kinetic_energy_percent": {"O": 89, "Nb": 11}}], "zero_point_energy_meV_per_atom": 64.9, "vibrational_free_energy_meV_per_atom": {"50 K": 65, "100 K": 63, "200 K": 54, "298 K": 38, "600 K": -50, "1000 K": -221}, "vibrational_entropy_J_per_K_mol_atoms": {"50 K": 1.2, "100 K": 4.7, "200 K": 12.7, "298 K": 19.7, "600 K": 34.8, "1000 K": 47.0}, "isochoric_heat_capacity_J_per_K_mol_atoms": {"50 K": 2.7, "100 K": 7.9, "200 K": 15.5, "298 K": 19.3, "600 K": 23.2, "1000 K": 24.3}, "isochoric_specific_heat_at_298_K_J_per_g_K": 0.52, "mean_on_site_force_constant_N_per_m": {"Ca": 183, "Nb": 442, "O": 191}, "rms_displacement_along_one_axis_at_298_K_Å": {"Ca": 0.08, "Nb": 0.07, "O": 0.101}, "rms_displacement_along_one_axis_at_0_K_Å": {"Ca": 0.045, "Nb": 0.034, "O": 0.061}, "rms_displacement_by_axis_at_298_K_Å": {"Ca": {"a": 0.078, "b": 0.079, "c": 0.083}, "Nb": {"a": 0.069, "b": 0.069, "c": 0.073}, "O": {"a": 0.1, "b": 0.108, "c": 0.096}}}, "ground_state": {"method": "r²SCAN", "program": "dft", "energy_above_hull_meV_per_atom": 97, "magnetic_order": "ferromagnetic", "kind_of_order_is_decided_in_this_method": false}, "notes_on_the_results": {"notes": ["For the interpolation, each force constant is shared among its pair's periodic images, with weights that fall as the seventh power of their distance, and the shares are then adjusted to meet Born and Huang's conditions of rotational invariance and zero stress. That leaves the modes at the superlattice's own wavevectors as they were calculated.", "The zone's boundary is listed only where a wave doubles the cell. The softest mode there has 65% of its kinetic energy on Nb and 26% on O, and moves the atoms mostly along a.", "It's calculated as a metal, without LO–TO splitting, so if the real crystal has a gap, the top of each band of modes may be too low.", "The forces are those of its calculated ferromagnetic order at 0 K.", "The dispersion's lines are in the reciprocal axes of the conventional cell, and run from Γ up to the wave that doubles the primitive cell. A point with * is interpolated, which is least sure for the lowest branches, and can make a real mode imaginary, or an imaginary one real. On a superlattice under 10 Å across, a low mode with * can be off by half or more, as one was in our test of HfVGe.", "The remaining notes are on the crystal's structure and ground state.", "The magnetic order is undecided, since the lowest states are too close to rank with confidence.", "The gap depends on the order: in r²SCAN and on the same k-points, another state, with opposed spins and no net moment, has a gap of 0.26 eV."]}, "run_times": {"this_property": ["r²SCAN single point, 218 runs (spin-polarised): from 32 s (12 atoms, 432 k-points) to 4.4 min (24 atoms, 480 k-points) on 16 vCPUs (AMD EPYC), summing to 5.5 h.", "phonopy, phonon spectrum and thermal properties from given force constants (12 atoms): 2 s on 4 vCPUs (AMD EPYC).", "phonopy, phonon spectrum and thermal properties from given force constants (12 atoms): 5 s on 1 vCPU (Intel Xeon).", "phonopy, phonon density of states from given force constants (12 atoms): 2 s on 1 vCPU (Intel Xeon).", "phonopy, phonon dispersion from given force constants (12 atoms): 1 s on 1 vCPU (Intel Xeon).", "Together these used 87 vCPU-hours."]}}